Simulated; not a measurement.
{"formula": "Na3Mg2TaO6", "space_group": "C2/m", "property": "relaxed structure and formation energy", "method": {"name": "r²SCAN", "program": "dft", "known_error": "On oxides and halides in our tests, it missed measured formation enthalpies by 0.07 eV per atom and volumes by 1% on average. Its competing phases and elements may have used any of our builds. Put on one zero, their energies agreed within 0.13 meV per atom in nine of ten, but about one magnetic run in fifty ended in another state."}, "notes": ["A learned potential took the relaxation's first steps, and DFT finished it. No distortion of lower symmetry was looked for, except any that an order of spins or orbitals brings, so the crystal may be unstable against one.", "The values with spin–orbit coupling rest on a further run, with no atom moved. All the others leave it out.", "The hull is built from a list of measured and predicted phases of these elements, in the same method. Most of those were relaxed by a learned potential and then loosely by DFT, which in a few left the potential's cell as it was.", "In our tests the cohesive energies of 22 transition metals missed by 0.4 eV per atom on average, and a compound carries its elements' errors in proportion.", "A label such as Na1 counts that element's sites, in the structure's order.", "The formation energy is relative to bcc Na, hcp Mg, bcc Ta and O₂ molecules.", "Our list of phases has no other structure of this formula, so none was compared.", "In a wide-gap oxide of Ti, V, Nb, Ta, Mo or W, the gap in r²SCAN is typically 0 to 15% below the measured edge of absorption, by our tests."], "structure": {"cell": {"a": 5.314, "b": 9.2, "c": 5.648, "beta": 108.27}, "sites": [["Na", "2a", 0, 0, 0], ["Na", "4g", 0, 0.3275, 0], ["Mg", "4h", 0, 0.1663, 0.5], ["Ta", "2d", 0, 0.5, 0.5], ["O", "4i", 0.2513, 0, 0.7032], ["O", "8j", 0.2263, 0.3415, 0.7037]], "relaxed_in": "r²SCAN", "before_relaxation": {"source": "a calculated one from the Alexandria database", "space_group": "C2/m", "cell": {"a": 5.374, "b": 9.304, "c": 5.735, "beta": 108.23}, "sites": [["Na", "2a", 0, 0, 0], ["Na", "4g", 0, 0.3281, 0], ["Mg", "4h", 0, 0.1664, 0.5], ["Ta", "2d", 0, 0.5, 0.5], ["O", "4i", 0.2516, 0, 0.702], ["O", "8j", 0.2257, 0.3418, 0.703]]}}, "values": {"formation_energy_eV_per_atom": -2.665, "energy_above_hull_meV_per_atom": 7, "cohesive_energy_eV_per_atom": 5.3, "band_gap_eV": 4.99, "gap_is_direct": false, "least_direct_gap_eV": 5.08, "density_g_per_cm3": 5.0, "volume_Å3_per_atom": 10.92, "magnetic_order": "none", "formation_energy_with_spin_orbit_eV_per_atom": -2.664, "band_gap_with_spin_orbit_eV": 4.91, "least_direct_gap_with_spin_orbit_eV": 5.0, "dimensions_of_bonding": 3, "is_polar": false, "nearest_neighbours_Å": {"Ta–O": 2.0, "Mg–O": 2.12, "Na–O": 2.35}, "neighbours": {"Na1": "6 O (4 at 2.35 and 2 at 2.45 Å) [NaO₆ octahedron, angles 77 to 103°]", "Na2": "6 O (2 at 2.35, 2 at 2.38 and 2 at 2.41 Å) [NaO₆ octahedron, angles 76 to 101°]", "Mg": "6 O at 2.12 Å [MgO₆ octahedron, angles 81 to 96°]", "Ta": "6 O (2 at 2.00 and 4 at 2.01 Å) [TaO₆ octahedron, angles 87 to 93°]", "O1": "1 Ta at 2.00 Å, 2 Mg at 2.12 Å and 3 Na (2 at 2.38 and 1 at 2.45 Å)", "O2": "1 Ta at 2.01 Å, 2 Mg at 2.12 Å and 3 Na (2 at 2.35 and 1 at 2.41 Å)"}, "shortest_distances_of_other_pairs_Å": {"Na–Na": 3.01, "Mg–Mg": 3.06, "Mg–Ta": 3.07, "Na–Mg": 3.19, "Na–Ta": 3.21}, "lowest_mixture_of_other_formulas": [{"formula": "Na3TaO4", "space_group": "C2/m", "share_of_atoms": 0.667, "formation_energy_eV_per_atom": -2.521, "structure_is_by_analogy": true}, {"formula": "MgO", "space_group": "Fm-3m", "share_of_atoms": 0.333, "formation_energy_eV_per_atom": -2.973, "structure_is_from": "the Materials Project"}], "energy_above_that_mixture_meV_per_atom": 7}, "notes_on_the_results": {"notes": ["Through its 6 O, each Na shares edges with 6 Na, 4 Mg and 2 Ta, and corners with 4 Mg and 2 Ta. Through its 6 O, Mg shares edges with 6 Na, 3 Mg and 3 Ta, and corners with 6 Na. Through its 6 O, Ta shares edges with 6 Na and 6 Mg, and corners with 6 Na.", "The relaxed crystal is itself among the listed phases, one from Alexandria.", "No moments survive from a start with parallel spins.", "The band gap is indirect, from Γ to the zone-boundary point k = (0, 1, 0). The least direct gap lies at Γ. Here k is in the reciprocal axes of the conventional cell."]}, "run_times": {"relaxation_and_ground_state": ["The learned potential PET-MAD, first guess at the structure, which DFT may not use (12 atoms): 13 s on 4 vCPUs (AMD EPYC).", "r²SCAN single point, 3 runs (12 atoms): from 5 s (45 k-points) to 24 s (84 k-points, spin-polarised) on 4 vCPUs (Intel Xeon), summing to 48 s.", "r²SCAN relaxation (12 atoms, 84 k-points, 6 steps): 24 s on 4 vCPUs (Intel Xeon).", "r²SCAN single point with band energies (12 atoms, 84 k-points, bands at 150 k-points): 6 s on 16 vCPUs (AMD EPYC).", "r²SCAN single point with band energies (12 atoms, 84 k-points, bands at 26 k-points): 11 s on 4 vCPUs (Intel Xeon).", "r²SCAN+SOC single point with band energies (12 atoms, 45 k-points, bands at 10 k-points): 4 s on 16 vCPUs (AMD EPYC).", "Together these used 9.1 vCPU-minutes."]}}